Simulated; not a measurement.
{"formula": "Mg3Ti4(PO4)6", "space_group": "P-1", "property": "Bader charges", "method": {"name": "r²SCAN+U (U = 1.4 eV on Ti), with Bader's analysis of the density", "program": "our DFT code", "known_error": "In our tests on over 100 crystals, our DFT code's and VASP's mean charges of an element differed by 0.01 e in the median, and by about 0.3 e at most, in perchlorates, where our DFT code's match a calculation with all the electrons."}, "notes": ["Sites are numbered by element in the order of the structure's list, and are given only where an element's atoms differ by 0.05 e or more.", "A Bader charge is not an oxidation state: in a salt it's usually smaller, and in an alloy it also counts how the atoms share the space.", "Our own script averages the atoms' charges, and gives any maximum of the density on a bond between two like atoms of a non-metal or metalloid to those atoms.", "The remaining notes are on the crystal's structure and ground state.", "r²SCAN+U can choose the wrong magnetic order, or give one to a crystal that really has none.", "A U can give moments to a compound with one d electron that really has none, as it does the metal SrVO₃, and VO₂, whose ions really pair."], "caution": "The crystal's structure or ground state is in some doubt; see the notes after the results.", "structure": {"cell": {"a": 6.426, "b": 7.995, "c": 9.346, "alpha": 104.78, "beta": 109.56, "gamma": 100.52}, "sites": [["Mg", "1a", 0, 0, 0], ["Mg", "2i", 0.2789, 0.8105, 0.2846], ["Ti", "2i", 0.0559, 0.723, 0.5258], ["Ti", "2i", 0.3984, 0.4609, 0.1261], ["P", "2i", 0.0807, 0.5854, 0.8328], ["P", "2i", 0.2325, 0.1453, 0.7746], ["P", "2i", 0.3887, 0.2211, 0.3692], ["O", "2i", 0.0199, 0.1873, 0.667], ["O", "2i", 0.0567, 0.5392, 0.6541], ["O", "2i", 0.0941, 0.7766, 0.9128], ["O", "2i", 0.1289, 0.5455, 0.1666], ["O", "2i", 0.2111, 0.9464, 0.7057], ["O", "2i", 0.2365, 0.1915, 0.9463], ["O", "2i", 0.2445, 0.2769, 0.4603], ["O", "2i", 0.2622, 0.0357, 0.2336], ["O", "2i", 0.3021, 0.5359, 0.9199], ["O", "2i", 0.3836, 0.7858, 0.507], ["O", "2i", 0.454, 0.359, 0.2909], ["O", "2i", 0.4562, 0.2572, 0.7735]], "relaxed_in": "r²SCAN+U (U = 1.4 eV on Ti)", "starting_structure": "a calculated one from the Materials Project"}, "values": {"mean_charges_e": {"Mg": 1.79, "Ti": 2.14, "P": 3.9, "O": -1.55}, "charges_of_unlike_sites_e": {"O1": -1.56, "O2": -1.53, "O3": -1.6, "O4": -1.58, "O5": -1.5, "O6": -1.57, "O7": -1.52, "O8": -1.63, "O9": -1.53, "O10": -1.59, "O11": -1.48, "O12": -1.56}, "mean_basin_volumes_Å3": {"Mg": 5.1, "Ti": 8.4, "P": 2.7, "O": 14.6}}, "ground_state": {"method": "r²SCAN+U", "program": "our DFT code", "energy_above_hull_meV_per_atom": 3, "magnetic_order": "ferromagnetic", "kind_of_order_is_decided_in_this_method": false}, "notes_on_the_results": {"notes": ["The remaining notes are on the crystal's structure and ground state.", "The magnetic order is undecided, since the lowest states are too close to rank with confidence."]}, "run_times": {"this_property": ["Our DFT code, r²SCAN+U single point with Bader charges (37 atoms, 96 k-points, spin-polarised): 98 s on 16 vCPUs (AMD EPYC)."]}}